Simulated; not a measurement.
{"formula": "Na3AlAs2", "space_group": "Ibam", "property": "elastic stiffness", "method": {"name": "r²SCAN, from the stresses under strains of about 1% with the atoms relaxed, at 0 K", "program": "dft", "known_error": "In our tests of r²SCAN on semiconductors and insulators without moments, the bulk modulus was typically 6% from the measured one (167 crystals), and the shear modulus 4%, mostly too high (57)."}, "notes": ["The constants are the independent ones, in Voigt's notation, with x along a and y in the plane of a and b.", "The first three moduli are a polycrystal's, as Hill's means of Reuss's and Voigt's bounds, and they give the sound speeds and the Debye temperature. The hydrostatic bulk modulus is a single crystal's, in the limit of zero pressure. The minimum conductivity is Cahill's estimate of what vibrations alone would carry in the same solid fully disordered, at high temperature, and isn't the crystal's.", "An elastically stable crystal can still have unstable vibrations.", "The remaining notes are on the crystal's structure and ground state.", "The gap in r²SCAN is typically 20 to 30% too narrow, by our tests."], "structure": {"cell": {"a": 6.903, "b": 13.597, "c": 6.158}, "sites": [["Na", "4a", 0, 0, 0.25], ["Na", "8j", 0.1899, 0.3114, 0], ["Al", "4b", 0.5, 0, 0.25], ["As", "8j", 0.2018, 0.6037, 0]], "relaxed_in": "r²SCAN", "starting_structure": "a calculated one from the Materials Project"}, "values": {"bulk_modulus_GPa": 25.4, "shear_modulus_GPa": 15.2, "young_modulus_GPa": 37.9, "poisson_ratio": 0.25, "elastically_stable": true, "elastic_constants_GPa": {"C11": 28.4, "C12": 20.9, "C13": 14.1, "C22": 53.4, "C23": 21.7, "C33": 47.3, "C44": 13.7, "C55": 20.9, "C66": 22.1}, "density_g_per_cm3": 2.82, "hydrostatic_bulk_modulus_GPa": 23.8, "bulk_modulus_bounds_GPa": [23.8, 26.9], "shear_modulus_bounds_GPa": [14.2, 16.2], "universal_anisotropy_index": 0.84, "bulk_over_shear_modulus": 1.67, "young_moduli_along_x_y_z_GPa": [19.4, 34.8, 36.9], "linear_compressibilities_along_x_y_z_per_TPa": [26.9, 3.52, 11.5], "longitudinal_sound_speed_km_per_s": 4.02, "transverse_sound_speed_km_per_s": 2.32, "mean_sound_speed_km_per_s": 2.57, "debye_temperature_K": 265, "minimum_lattice_thermal_conductivity_W_per_m_K": 0.58}, "measured": ["Measured: density 2.8 g/cm³ (orthorhombic, calculated from lattice parameters, X-ray)."], "ground_state": {"method": "r²SCAN", "program": "dft", "energy_above_hull_meV_per_atom": 0, "magnetic_order": "none"}, "run_times": {"this_property": ["r²SCAN relaxation in a fixed cell for the elastic constants, 7 runs (12 atoms, 75 k-points): from 4 s (1 step) to 21 s (4 steps) on 16 vCPUs, summing to 81 s."]}}